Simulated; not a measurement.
{"formula": "ScPtAu2", "space_group": "I4/mmm", "property": "relaxed structure and formation energy", "method": {"name": "r²SCAN", "program": "dft", "known_error": "On alloys and other crystals with few anions or none in our tests, it missed measured formation enthalpies by 0.05 eV per atom and volumes by 1.5% on average. Its competing phases and elements may have used any of our builds. Put on one zero, their energies agreed within 0.13 meV per atom in nine of ten, but about one magnetic run in fifty ended in another state."}, "notes": ["A learned potential took the relaxation's first steps, and DFT finished it. No distortion of lower symmetry was looked for, except any that an order of spins or orbitals brings, so the crystal may be unstable against one.", "The values with spin–orbit coupling rest on a further run, with no atom moved. All the others leave it out.", "The hull is built from a list of measured and predicted phases of these elements, in the same method. Most of those were relaxed by a learned potential and then loosely by DFT, which in a few left the potential's cell as it was.", "In our tests the cohesive energies of 22 transition metals missed by 0.4 eV per atom on average, and a compound carries its elements' errors in proportion.", "The states at the Fermi level are averaged over about 0.1 eV.", "The formation energy is relative to hcp Sc (ferromagnetic in r²SCAN, unlike the real metal; the moments lower that metal by about 40 meV per Sc atom), fcc Pt and fcc Au.", "Our list of phases has no other structure of this formula, so none was compared."], "values": {"formation_energy_eV_per_atom": -0.793, "energy_above_hull_meV_per_atom": 47, "cohesive_energy_eV_per_atom": 4.93, "band_gap_eV": 0.0, "states_at_fermi_level_per_eV_per_atom": 0.41, "unenhanced_sommerfeld_coefficient_mJ_per_K2_per_mol_of_atoms": 0.96, "density_g_per_cm3": 15.42, "volume_Å3_per_atom": 17.07, "magnetic_order": "none", "formation_energy_with_spin_orbit_eV_per_atom": -0.794, "band_gap_with_spin_orbit_eV": 0.0, "states_at_fermi_level_with_spin_orbit_per_eV_per_atom": 0.39, "dimensions_of_bonding": 3, "is_polar": false, "nearest_neighbours_Å": {"Au–Au": 2.81, "Sc–Pt": 2.81}, "neighbours": {"Sc": "4 Pt at 2.81 Å and 8 Au at 2.94 Å [cuboctahedron]", "Pt": "4 Sc at 2.81 Å and 8 Au at 2.94 Å [cuboctahedron]", "Au": "4 Au at 2.81 Å, 4 Sc at 2.94 Å and 4 Pt at 2.94 Å [cuboctahedron]"}, "shortest_distances_of_other_pairs_Å": {"Sc–Sc": 3.97, "Pt–Pt": 3.97}, "lowest_mixture_of_other_formulas": [{"formula": "Sc2Pt5Au", "space_group": "Pbam", "share_of_atoms": 0.4, "formation_energy_eV_per_atom": -1.063, "structure_is_by_analogy": true}, {"formula": "ScAu4", "space_group": "I4/m", "share_of_atoms": 0.375, "formation_energy_eV_per_atom": -0.582, "structure_is_from": "the Materials Project"}, {"formula": "ScAu2", "space_group": "I4/mmm", "share_of_atoms": 0.225, "formation_energy_eV_per_atom": -0.874, "structure_is_from": "the Materials Project"}], "energy_above_that_mixture_meV_per_atom": 47}, "structure": {"cell": {"a": 3.969, "c": 8.67}, "sites": [["Sc", "2a", 0, 0, 0], ["Pt", "2b", 0, 0, 0.5], ["Au", "4d", 0, 0.5, 0.25]], "relaxed_in": "r²SCAN", "before_relaxation": {"source": "a calculated one from the Alexandria database", "space_group": "I4/mmm", "cell": {"a": 4.009, "c": 8.715}, "sites": [["Sc", "2a", 0, 0, 0], ["Pt", "2b", 0, 0, 0.5], ["Au", "4d", 0, 0.5, 0.25]]}}, "notes_on_the_results": {"notes": ["No lower state came from starting with parallel spins."]}, "run_times": {"relaxation_and_ground_state": ["The learned potential PET-MAD, first guess at the structure, which DFT may not use (4 atoms): 15 s on 4 vCPUs (AMD EPYC).", "r²SCAN single point, 4 runs (4 atoms): from 6 s (512 k-points, light settings) to 8 s (512 k-points, spin-polarised, light settings) on 4 vCPUs (AMD EPYC), summing to 28 s.", "r²SCAN relaxation (4 atoms, 600 k-points, 5 steps): 11 s on 4 vCPUs (AMD EPYC).", "r²SCAN relaxation (4 atoms, 3,200 k-points, 6 steps): 16 s on 16 vCPUs (AMD EPYC).", "r²SCAN single point with band energies (4 atoms, 600 k-points, bands at 278 k-points): 14 s on 4 vCPUs (AMD EPYC).", "r²SCAN single point with density of states (4 atoms, 2,025 k-points): 16 s on 4 vCPUs (AMD EPYC).", "r²SCAN+SOC single point with density of states (4 atoms, 2,025 k-points): 12 s on 16 vCPUs (AMD EPYC).", "Together these used 13 vCPU-minutes."]}}